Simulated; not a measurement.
{"formula": "Pd3PtIn", "space_group": "P-1", "property": "orbital make-up of the electronic states", "method": {"name": "r²SCAN, with Löwdin's projections of the states", "program": "our DFT code", "known_error": "In our tests on 61 crystals, our DFT code and VASP agreed within 0.05 eV on a centre and 1 point on a share nine times in ten, but another choice of orbitals often changes a share by 10 to 60% of itself, and typically moves a centre by 0.1 eV, or by 0.3 for an early metal's d and 0.7 for a metal's p."}, "notes": ["Our DFT code projects the states on free atoms' orbitals, made orthogonal by Löwdin's method, and our own script averages over energy, so counts and shares are approximate.", "A shell's centre is the mean energy of the middle 80% of its filled states, over all its element's atoms, and its marks are the means around their 10% and 90% points. Its count includes its share of the bonds, so a formally empty shell has one too.", "Energies are from the Fermi level, and states are counted down to −12 eV, or −17 for In 5s and In 5p. A shell may have gaps between its marks, so its centre is a mean and needn't be a level. Weight in a distant band can pull a mark far out, and the centre too.", "Densities of states are of both spins, and are converged to about 5%, except beside narrow peaks and in dips. Those at the Fermi level are averaged over about 0.1 eV, so beside a steep edge they take in its tail.", "The rest of the states lies in shells that aren't named, such as most elements' outer s, or in no orbital, as between the atoms. Most metals' empty p shells aren't projected on, so their neighbours' counts and shares take in part of that weight.", "These states are calculated without spin–orbit coupling, which would split In 5p and Pt 5d."], "structure": {"cell": {"a": 4.848, "b": 4.881, "c": 7.452, "alpha": 71.35, "beta": 71.72, "gamma": 80.25}, "sites": [["Pd", "2i", 0.2476, 0.3491, 0.0493], ["Pd", "2i", 0.2499, 0.5547, 0.6504], ["Pd", "2i", 0.2517, 0.9495, 0.8485], ["Pt", "2i", 0.2535, 0.1447, 0.4507], ["In", "2i", 0.2497, 0.7473, 0.2473]], "relaxed_in": "r²SCAN", "starting_structure": "a calculated one from the Alexandria database"}, "values": {"filled_shells": {"Pd 4d": {"electrons_per_atom": 9.3, "centre_eV": -2.58, "lower_mark_eV": -4.6, "upper_mark_eV": -0.7}, "Pt 5d": {"electrons_per_atom": 9.1, "centre_eV": -2.93, "lower_mark_eV": -5.0, "upper_mark_eV": -0.7}, "In 5s": {"electrons_per_atom": 1.1, "centre_eV": -6.53, "lower_mark_eV": -8.2, "upper_mark_eV": -2.1}, "In 5p": {"electrons_per_atom": 2.0, "centre_eV": -3.85, "lower_mark_eV": -6.0, "upper_mark_eV": -1.2}}, "states_at_the_fermi_level_per_eV_per_atom": 0.48, "mean_states_per_eV_per_atom_in_ranges_from_the_fermi_level": {"−1.5 to 0 eV": 1.4, "−0.3 to 0 eV": 0.88, "0 to 0.3 eV": 0.44, "0 to 1.5 eV": 0.35}, "shares_at_the_fermi_level_percent": {"Pd 4d": 52, "Pt 5d": 25, "In 5p": 12, "In 5s": 2, "the rest": 9}, "states_at_the_fermi_level_per_eV_per_atom_of_its_element": {"Pd 4d": 0.42, "Pt 5d": 0.61, "In 5s": 0.043, "In 5p": 0.29}}, "ground_state": {"method": "r²SCAN", "program": "our DFT code", "energy_above_hull_meV_per_atom": 15, "magnetic_order": "none"}, "notes_on_the_results": {"notes": ["Within 1.5 eV of the Fermi level the density of states, per eV and atom and averaged over about 0.1 eV, is highest (2.10) at −1.45 eV. Within 1.5 eV of the Fermi level it is lowest (0.31) at the upper end of that range."]}, "run_times": {"this_property": ["Our DFT code, r²SCAN single point with density of states (10 atoms, 384 k-points, 1,960-point k-mesh for the density of states): 82 s on 16 vCPUs (AMD EPYC)."]}}